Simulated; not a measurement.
{"formula": "TiSnO3", "space_group": "P2_1/m", "property": "point defect", "of": {"defect": "Nb on Ti's site"}, "method": {"name": "r²SCAN+rVV10 supercell at one k-point, searched from several starting structures in PBEsol, relaxed in VASP, given its energies by single points in our DFT code, corrected for its size, and set against HSE06's band edges", "program": "VASP 6.6.1 for the supercells' structures, with our DFT code for their energies, our DFT code for the band edges and the permittivity, our DFT code for the search for higher spins, and pydefect 0.10.1 for the correction", "known_error": "Twenty donors' levels were 0.15 eV from measured ones on average, but the seven deeper than 0.1 eV were 0.4 off and the worst 1.4; formation energies were 0.5 eV off for Schottky and Frenkel pairs, nearly all in halides, and a like calculation of neutral oxygen vacancies was 0.8 eV off. All those tests but the oxygen vacancies' had VASP's energies for the supercells, and not our DFT code's. For those energies the cells weren't relaxed again in our DFT code, which would usually change the energies only slightly. A capture's relaxation and emission peak are more sensitive to that."}, "notes": ["Charges from +1 to −1 were calculated, in a supercell of 60 atoms whose images lie 9.6 Å apart. There, at one mean-value k-point, away from Γ, VASP relaxed eleven defect structures with PBEsol, and then, with r²SCAN+rVV10, the best at each charge that the defect held. A relaxation stops, often at its first step in the second functional, once it is predicted to gain under 4 meV more in the first or 8 meV in the second, and that gain is counted. One that runs out of steps may have up to 50 meV left. The size correction (after Kumagai and Oba) uses a static permittivity of 11 to 38 by axis.", "Where Nb has a partly filled d or f shell, its levels are less sure, since r²SCAN misplaces such a shell.", "The remaining notes are on the crystal's structure and ground state.", "The gap in r²SCAN+rVV10 is typically 20 to 30% too narrow, by our tests."], "caution": "Some of these results are doubtful; see the notes after them.", "values": {"host_band_gap_eV": 3.09, "stable_charges": [1, 0, -1], "transition_levels": [{"charges": "+1/0", "above_valence_band_eV": 2.36, "below_conduction_band_eV": 0.73}, {"charges": "0/-1", "above_valence_band_eV": 2.59, "below_conduction_band_eV": 0.49}], "formation_energy_with_fermi_level_at_valence_band_top_eV": {"+1": -1.14, "0": 1.22, "-1": 3.81}, "formation_energy_with_fermi_level_in_mid_gap_eV": 0.41, "growth_for_these_energies": {"favours_the_defect": "most", "chemical_potentials_from_elements_at_0_K_eV": {"Nb": -3.08, "Ti": -4.28}, "in_equilibrium_with": ["the phases into which the crystal would decompose, in its place", "solid SnO₂ from the Materials Project", "solid TiO₂ from the Materials Project", "solid SnNb₂O₆ from the Materials Project"]}, "unpaired_electrons": {"+1": 0, "0": 1, "-1": null}, "capture_of_a_carrier": {"charge_before": 0, "captures": "hole", "zero_phonon_line_eV": 2.36, "relaxation_energy_eV": 0.82, "mean_phonon_energy_meV": 70, "huang_rhys_factor": 11.8, "classical_barrier_to_nonradiative_capture_eV": 0.72, "emission_peak_if_radiative_eV": 1.54, "emission_width_at_300_K_eV": 0.6}}, "structure": {"cell": {"a": 6.151, "b": 3.658, "c": 6.702, "beta": 111.4}, "sites": [["Ti", "2e", 0.0178, 0.25, 0.1936], ["Sn", "2e", 0.4196, 0.25, 0.7225], ["O", "2e", 0.0532, 0.25, 0.902], ["O", "2e", 0.3091, 0.25, 0.3865], ["O", "2e", 0.8059, 0.25, 0.3269]], "relaxed_in": "r²SCAN+rVV10", "starting_structure": "a calculated one from the Alexandria database"}, "ground_state": {"method": "r²SCAN+rVV10", "program": "our DFT code", "energy_above_hull_meV_per_atom": 68, "magnetic_order": "none"}, "notes_on_the_results": {"notes": ["Aligned by the mean electrostatic potential, HSE06's valence-band top lies 0.28 eV below r²SCAN+rVV10's, and its conduction-band bottom 0.60 eV above r²SCAN+rVV10's, whose gap is 2.20 eV with the supercell's settings. These values leave out spin–orbit coupling, which hardly changes the ground state's gap. Unless it is said below, a deep level stays put while those edges move, so its depth changes by that edge's shift.", "The formation energies and levels are from single points in our DFT code with r²SCAN+rVV10, at the same k-point, on the structures that VASP relaxed: the perfect cell's and the defect's at charges of +1, 0 and −1. The elements' energies are our DFT code's too, as the chemical potentials are. The structures, the spins, the orbitals that decide which states count and the relaxation that follows a capture are VASP's. So are r²SCAN's own gap and band edges above, and the energy by which the perfect crystal traps a carrier, which therefore compares only roughly with the energies here.", "At a charge of +1, it has 5 O at 1.85 to 2.11 Å, where Ti had 5 O at 1.79 to 2.04 Å. At a charge of 0, with one unpaired electron and 77% of the atoms' spin on one Nb, it has 5 O at 1.86 to 2.12 Å, where Ti had 5 O at 1.79 to 2.04 Å. At a charge of −1, with two unpaired electrons and 62% of the atoms' spin on one Nb and one Ti, it has 5 O at 1.86 to 2.12 Å, where Ti had 5 O at 1.79 to 2.04 Å.", "These energies put the crystal 68 meV per atom above its competing phases of other formulas, so it is taken as level with them, which narrows the chemical potentials' range or fixes them.", "Where a closed shell's last filled and first empty orbitals lay close in energy and were at least partly localised, our DFT code relaxed it in r²SCAN+rVV10 both without spin and as a triplet. For the charge of −1, where they lay 0.62 eV apart, the triplet was then relaxed in VASP too, and there it lies 0.02 eV lower than the closed shell, and so takes its place. So the spin at −1 is unsure in r²SCAN+rVV10. No state with opposed spins and no net moment was sought.", "At a charge of 0 the defect can capture a hole from the valence-band top, which frees 2.36 eV. The atoms then move, by 2.9 amu^½ Å in mass-weighted distance, and give 0.82 eV to phonons, so the emission peaks at 1.54 eV. Of that relaxation, 0.29 eV is the correction for the cell's size, mostly for the ions' polarisation beyond it. The motion and its forces are only those within the cell. By the forces that set off that motion, the phonons' mean energy is 70 meV, and so the Huang–Rhys factor is 12. That makes the band 0.56 eV wide at half its height in the cold, and 0.60 eV at 300 K. The two states' parabolas cross 0.72 eV up, which is the classical barrier to capture without light. Any error in HSE06's gap passes into these energies. Stiff modes rule the phonons' mean energy, so the Huang–Rhys factor is a lower bound. This isn't the light of a transition within Nb's own d or f shells, which wasn't calculated. The hole is taken from its band's edge, though by this method it first traps itself in this crystal, by perhaps 0.30 eV, which would lower the zero-phonon line by as much. In our tests in GaN, this method's emission peaks were 0.15 to 0.9 eV too low.", "O₂ is taken as no richer than at 1000 K and 1 bar, and all else is at 0 K. With the Fermi level less than 1.14 eV above the valence-band top its energy is below zero, so it would form until it had pushed the Fermi level back. No growth is in equilibrium with so unstable a crystal. Its own atoms' chemical potentials are on average 0.07 eV higher than those that are used, and one element's may be many times that, which would shift the formation energies, but not the levels.", "The level (0/−1) lies inside r²SCAN's own conduction band, and would leave the gap if it moved with that edge to HSE06's. By this method, the last electron at a charge of −1 is bound hardly more deeply, if at all, than one that traps itself in the perfect crystal, which gains 0.47 eV with its self-interaction avoided. So it may belong or pass to the host, and that charge may not be stable. The charge 0 is stable by only 0.12 eV, which is within this method's error, so it may not be stable at all. Each charge's spin was chosen at a k-point that splits degenerate levels, and in PBEsol unless another came close there or a triplet was run as above, so a higher one may be the true one. Only the nearest neighbours are listed, so longer bonds may be left out. In such a compound of Ti, HSE06's gap may be too wide as well as too narrow, and the levels' depths err with it. The edges' error also passes into the formation energies of charged states, and of those with a shallow or localised carrier.", "The remaining notes are on the crystal's structure and ground state.", "Another structure of this formula, one from the Materials Project in space group R-3, lies 41 meV per atom below the crystal."]}, "run_times": {"this_property": ["Our DFT code, r²SCAN single point, 2 runs (10 atoms): 5 s (80 k-points) and 7 s (270 k-points) on 4 vCPUs (AMD EPYC).", "Our DFT code, r²SCAN single point with band energies, 2 runs (10 atoms, 80 k-points): 5 s (bands at 19 k-points) and 9 s (bands at 138 k-points) on 4 vCPUs (AMD EPYC).", "Our DFT code, HSE06 single point with band energies (10 atoms, 80 k-points, bands at 5 k-points): 61 s on 16 vCPUs (AMD EPYC).", "Our DFT code, r²SCAN single point with band energies (10 atoms, 128 k-points, bands at 4 k-points): 8 s on 4 vCPUs (AMD EPYC).", "Our DFT code, r²SCAN DFPT Γ-point phonons, permittivity and Born charges with their ground state (10 atoms, 96 k-points, further k-points of its own for the field's response): 33 s on 16 vCPUs (Intel Xeon).", "pydefect, finite-size charge corrections, 14 runs: 2 to 3 s each on 4 vCPUs, summing to 33 s.", "Our DFT code, r²SCAN+rVV10 relaxation of a supercell's atoms, to compare its spins, 2 runs (60 atoms, 1 k-point): 3.0 min (3 steps) and 9.2 min (spin-polarised, 5 steps) on 4 vCPUs (Intel Xeon).", "Our DFT code, r²SCAN+rVV10 single point, 4 runs (60 atoms, 1 k-point): from 40 s to 67 s (spin-polarised) on 4 vCPUs (Intel Xeon), summing to 3.2 min.", "Our DFT code, r²SCAN+rVV10 single point with band energies (10 atoms, 128 k-points, bands at 4 k-points): 17 s on 4 vCPUs (Intel Xeon).", "Its runs, timed or not, include those on the perfect crystal, and any on an element, but not those behind its hull of competing phases."]}}